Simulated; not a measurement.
{"molecule": "WO2H(OiPr)", "what": "The cross section and rate for the ionisation of hydrido(isopropoxo)dioxotungsten by electrons, with its polarisability, in the gas", "formula": "C3H8O3W", "ligands": {"OiPr": "isopropoxo"}, "about": "Each species is calculated as one molecule in vacuum, in its lowest form found. Molecules are chosen to fill series, and some have never been made.", "method": {"structure": "The lowest form found of the neutral, a singlet, from starts that the learned potential OrbMol-v2 proposed. It was relaxed in ωB97X-D3(BJ), in PySCF.", "cross_section": "The binary-encounter-Bethe (BEB) model of Kim and Rudd (Phys. Rev. A 50, 3954), a formula with no fitted constant, on the binding and kinetic energies of Hartree–Fock orbitals from PySCF 2.15.1. Those are in def2-TZVP. The level with the largest share (70%) of the orbital that ωB97X-D3(BJ)'s ion lacks is moved to ωB97M-V's vertical ionisation energy, as is any that lies above that, and the others keep Hartree–Fock's energies, which are often too deep. The rates depend strongly on those levels, so they're rougher than the peak. It's the total over all the ions that a collision gives, but leaves out excitation followed by autoionisation. Orbitals of like energies are listed together. Atoms beyond Ne have that basis uncontracted, and SBKJC core potentials, after Huo and Kim (Chem. Phys. Lett. 319, 576). Ionisation from those cores is left out.", "on_G₀W₀'s_levels": "The same sum, on ωB97X-D3(BJ)'s orbitals in that basis, with their binding energies from PySCF's G₀W₀ (density-fitted, by analytic continuation), and with no level moved. Each estimates a band of the photoelectron spectrum, without spin–orbit coupling, though beyond about 20 eV a real band often breaks up into satellites. Levels that DFT puts deeper than 40 eV only keep DFT's energies, and are marked so. A level's make-up is Löwdin's, in the free atoms' orbitals.", "dipole_and_polarisability": "ωB97M-V without its VV10 term, in PySCF, with all electrons in x2c-TZVPPall and diffuse functions. The polarisability is the electronic part alone, from the dipole in small static fields."}, "checks_against_measurements": ["On 1 measured peak cross section of a transition metal's compound, BEB on Hartree–Fock's levels is off by 0.30 Å² (2.0%), but that is too few to judge. BEB on G₀W₀'s levels is off by 9.7%.", "The rates, and the cross sections away from the peak, aren't checked.", "On 23 measured first photoelectron bands of transition metals' compounds (mostly closed shells), G₀W₀ is off by a mean of 0.25 eV (2.6%) and at most 0.7 eV, which passes the limit of 5% that was set beforehand. Their deeper levels aren't checked.", "On 16 measured polarisabilities (of hydrides, halides, three metallocenes and OsO4), ωB97M-V is off by a mean of 0.31 Å³ (3.6%), which passes the limit of 6% that was set beforehand, as do its trends. It had no case like this one, so this counts as unchecked."], "doubts": ["Some of these results are doubtful; see the notes after them."], "vertical_ionisation_energy_eV": {"ωB97M-V": 11.02, "PBE0-D3(BJ)": 10.73, "r²SCAN-D4": 10.43, "B2GP-PLYP-D3(BJ)": 11.26, "CCSD(T)": 11.06}, "Hartree–Fock_orbitals_[binding_eV,kinetic_eV,electrons]": [[12.9, 58.2, 2, "moved to the ionisation energy"], [13.0, 52.1, 4], [13.4, 43.6, 2], [14.3, 48.5, 2], [14.4, 35.0, 2], [14.6, 40.7, 2], [15.1, 41.8, 4], [15.4, 30.9, 2], [15.8, 44.7, 2], [16.1, 51.2, 2], [16.5, 49.8, 2], [17.6, 40.6, 2], [18.2, 41.5, 2], [19.1, 36.2, 2], [22.8, 41.7, 2], [26.3, 35.2, 2], [29.1, 41.3, 2], [33.9, 81.4, 4], [37.4, 71.0, 2], [57.3, 49.7, 6], [97.5, 36.8, 2], [306.7, 435.9, 6], [560.2, 794.6, 6]], "BEB_cross_section_Å²": {"12 eV": 0.0694, "15 eV": 0.659, "20 eV": 3.6, "30 eV": 8.63, "50 eV": 13.4, "70 eV": 14.9, "100 eV": 15.1, "200 eV": 12.7, "500 eV": 7.79, "1000 eV": 4.81}, "its_peak": {"eV": 88, "Å²": 15.2}, "BEB_rate_coefficient_for_Maxwellian_electrons_m³_per_s": {"kT = 2 eV": {"value": 1.1e-16, "with_the_methods'_highest_and_lowest_ionisation_energies": [1.1e-16, 1.3e-16]}, "kT = 3 eV": {"value": 1.4e-15, "with_the_methods'_highest_and_lowest_ionisation_energies": [1.3e-15, 1.5e-15]}, "kT = 5 eV": {"value": 1.2e-14, "with_the_methods'_highest_and_lowest_ionisation_energies": [1.2e-14, 1.3e-14]}, "kT = 10 eV": {"value": 8.2e-14, "with_the_methods'_highest_and_lowest_ionisation_energies": [8.2e-14, 8.4e-14]}}, "on_G₀W₀'s_levels": {"G₀W₀_levels_[binding_eV,kinetic_eV,electrons,make-up]": [[11.2, 64.3, 2, "95% O 2p"], [11.5, 60.3, 2, "76% O 2p"], [11.7, 52.3, 2, "61% O 2p"], [12.2, 45.5, 2, "56% O 2p, 24% H 1s"], [12.9, 50.6, 2, "47% O 2p, 24% C 2p"], [13.3, 34.3, 2, "36% C 2p, 32% H 1s"], [13.3, 40.0, 2, "36% O 2p, 25% H 1s"], [13.5, 52.0, 2, "56% O 2p, 27% W 5d"], [13.8, 39.9, 2, "32% C 2p, 27% H 1s"], [14.3, 41.0, 4, "36% C 2p, 28% O 2p"], [14.3, 45.6, 2, "43% O 2p, 20% C 2p"], [14.7, 43.9, 2, "37% O 2p, 27% C 2p"], [15.8, 38.7, 2, "45% C 2p, 32% O 2p"], [16.6, 38.2, 2, "51% C 2p, 20% O 2p"], [17.4, 36.5, 2, "45% C 2p, 28% O 2p"], [20.4, 43.2, 2, "25% C 2s, 24% H 1s"], [23.3, 36.1, 2, "48% C 2s, 32% H 1s"], [25.4, 43.3, 2, "52% C 2s, 21% H 1s"], [28.2, 82.8, 4, "81% O 2s"], [31.5, 70.8, 2, "64% O 2s"], [51.2, 49.6, 6, "96% W 5p", "DFT's"], [86.8, 37.2, 2, "96% W 5s", "DFT's"], [280.7, 435.5, 6, "99% C 1s", "DFT's"], [523.7, 793.9, 6, "100% O 1s", "DFT's"]], "BEB_cross_section_Å²": {"12 eV": 0.0974, "15 eV": 1.44, "20 eV": 5.24, "30 eV": 10.9, "50 eV": 16.0, "70 eV": 17.5, "100 eV": 17.5, "200 eV": 14.5, "500 eV": 8.81, "1000 eV": 5.41}, "its_peak": {"eV": 84, "Å²": 17.7}, "BEB_rate_coefficient_for_Maxwellian_electrons_m³_per_s": {"kT = 2 eV": 2e-16, "kT = 3 eV": 2.2e-15, "kT = 5 eV": 1.8e-14, "kT = 10 eV": 1.1e-13}, "agreement": "Its first level, at 11.21 eV, is 2% above ωB97M-V's vertical ionisation energy without its spin–orbit shift. Its peak is 17% above that on Hartree–Fock's levels, and its rate at kT = 3 eV is 59% above theirs."}, "in_ωB97M-V": {"dipole_moment_D": 4.73, "mean_polarisability_Å³": 12.8}, "atoms_in_ωB97X-D3(BJ)_Å": "W 0.000 0.000 0.000; O 0.516 -1.611 0.182; O -0.263 0.352 -1.644; H -1.570 0.048 0.719; C 0.862 3.431 -0.074; C 1.818 2.415 0.530; C 2.970 2.046 -0.392; O 1.097 1.212 0.869; H 0.448 3.054 -1.024; H 0.032 3.644 0.617; H 1.389 4.375 -0.281; H 2.211 2.789 1.489; H 3.608 1.279 0.072; H 3.587 2.932 -0.605; H 2.584 1.656 -1.348", "notes_on_the_results": {"doubts": ["In the reference determinant of B2GP-PLYP-D3(BJ), WO2H(OiPr)⁺ at the neutral's structure is a mixture of spins (⟨S²⟩ is 0.90, against 0.75 for a pure doublet), which makes B2GP-PLYP-D3(BJ) less sure."]}, "run_times": ["ωB97X-D3(BJ) relaxations of a neutral species, with its vibrations, and its single points in four functionals and with spin–orbit coupling, and its ions at that structure, its Hartree–Fock orbitals and its dipole in small fields, in PySCF (15 atoms): 1,102 s on 8 vCPUs (AMD EPYC).", "ωB97X-D3(BJ) single points of a neutral and its cation, with the neutral's Hartree–Fock orbitals and G0W0 levels, in PySCF (15 atoms): 128 s on 8 vCPUs (Intel Xeon)."]}